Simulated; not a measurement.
{"formula": "C17H15BrO2S", "space_group": "P-1", "property": "electric field gradients and quadrupole couplings", "method": {"name": "r²SCAN+rVV10", "program": "dft", "known_error": "In our tests on 74 crystals, 83 quadrupole couplings of various elements lay typically 10% from the measured ones, and within 25% four times in five, though small ones can be far off."}, "notes": ["The gradients are for atoms at rest. Vzz is the tensor's principal value of largest size. A coupling is the size of eQVzz/h, for the isotope's tabulated quadrupole moment Q (Stone, IAEA, INDC(NDS)-0833, 2021). A site's number counts its element's sites in the structure's order.", "Our tests had no ²H. Where water or a CH₃, NH₃ or NH₄ group turns, a measured coupling is an average, and can be far smaller.", "The remaining notes are on the crystal's structure and ground state.", "In a crystal of molecules, the gap in r²SCAN+rVV10 was typically 35 to 45% narrower than by G₀W₀ in our tests."], "caution": "Some of these results are doubtful; see the notes after them.", "values": {"sites": {"C1": {"Vzz_1e21_V_per_m2": 1.94, "asymmetry": 0.2}, "C2": {"Vzz_1e21_V_per_m2": 0.88, "asymmetry": 0.38}, "C3": {"Vzz_1e21_V_per_m2": 2.44, "asymmetry": 0.19}, "C4": {"Vzz_1e21_V_per_m2": -3.26, "asymmetry": 0.84}, "C5": {"Vzz_1e21_V_per_m2": -3.36, "asymmetry": 0.85}, "C6": {"Vzz_1e21_V_per_m2": 2.01, "asymmetry": 0.43}, "C7": {"Vzz_1e21_V_per_m2": 1.92, "asymmetry": 0.64}, "C8": {"Vzz_1e21_V_per_m2": 1.1, "asymmetry": 0.39}, "C9": {"Vzz_1e21_V_per_m2": -3.32, "asymmetry": 0.63}, "C10": {"Vzz_1e21_V_per_m2": 2.96, "asymmetry": 0.22}, "C11": {"Vzz_1e21_V_per_m2": 1.91, "asymmetry": 0.87}, "C12": {"Vzz_1e21_V_per_m2": 2.7, "asymmetry": 0.2}, "C13": {"Vzz_1e21_V_per_m2": 1.93, "asymmetry": 0.15}, "C14": {"Vzz_1e21_V_per_m2": 0.67, "asymmetry": 0.32}, "C15": {"Vzz_1e21_V_per_m2": 2.8, "asymmetry": 0.07}, "C16": {"Vzz_1e21_V_per_m2": 2.61, "asymmetry": 0.32}, "C17": {"Vzz_1e21_V_per_m2": 3.28, "asymmetry": 0.24}, "H1": {"Vzz_1e21_V_per_m2": 2.83, "asymmetry": 0.04, "isotope": "2H", "quadrupole_coupling_size_MHz": 0.195, "highest_NQR_line_MHz": 0.148}, "H2": {"Vzz_1e21_V_per_m2": 2.87, "asymmetry": 0.09, "isotope": "2H", "quadrupole_coupling_size_MHz": 0.198, "highest_NQR_line_MHz": 0.153}, "H3": {"Vzz_1e21_V_per_m2": 2.8, "asymmetry": 0.03, "isotope": "2H", "quadrupole_coupling_size_MHz": 0.193, "highest_NQR_line_MHz": 0.146}, "H4": {"Vzz_1e21_V_per_m2": 2.84, "asymmetry": 0.04, "isotope": "2H", "quadrupole_coupling_size_MHz": 0.196, "highest_NQR_line_MHz": 0.149}, "H5": {"Vzz_1e21_V_per_m2": 2.88, "asymmetry": 0.06, "isotope": "2H", "quadrupole_coupling_size_MHz": 0.199, "highest_NQR_line_MHz": 0.153}, "H6": {"Vzz_1e21_V_per_m2": 2.86, "asymmetry": 0.06, "isotope": "2H", "quadrupole_coupling_size_MHz": 0.197, "highest_NQR_line_MHz": 0.151}, "H7": {"Vzz_1e21_V_per_m2": 2.86, "asymmetry": 0.07, "isotope": "2H", "quadrupole_coupling_size_MHz": 0.198, "highest_NQR_line_MHz": 0.151}, "H8": {"Vzz_1e21_V_per_m2": 2.78, "asymmetry": 0.04, "isotope": "2H", "quadrupole_coupling_size_MHz": 0.192, "highest_NQR_line_MHz": 0.146}, "H9": {"Vzz_1e21_V_per_m2": 2.78, "asymmetry": 0.03, "isotope": "2H", "quadrupole_coupling_size_MHz": 0.192, "highest_NQR_line_MHz": 0.146}, "H10": {"Vzz_1e21_V_per_m2": 2.78, "asymmetry": 0.02, "isotope": "2H", "quadrupole_coupling_size_MHz": 0.192, "highest_NQR_line_MHz": 0.146}, "H11": {"Vzz_1e21_V_per_m2": 2.8, "asymmetry": 0.06, "isotope": "2H", "quadrupole_coupling_size_MHz": 0.194, "highest_NQR_line_MHz": 0.148}, "H12": {"Vzz_1e21_V_per_m2": 2.76, "asymmetry": 0.03, "isotope": "2H", "quadrupole_coupling_size_MHz": 0.191, "highest_NQR_line_MHz": 0.145}, "H13": {"Vzz_1e21_V_per_m2": 2.71, "asymmetry": 0.02, "isotope": "2H", "quadrupole_coupling_size_MHz": 0.187, "highest_NQR_line_MHz": 0.142}, "H14": {"Vzz_1e21_V_per_m2": 2.8, "asymmetry": 0.02, "isotope": "2H", "quadrupole_coupling_size_MHz": 0.193, "highest_NQR_line_MHz": 0.146}, "H15": {"Vzz_1e21_V_per_m2": 2.9, "asymmetry": 0.09, "isotope": "2H", "quadrupole_coupling_size_MHz": 0.201, "highest_NQR_line_MHz": 0.155}, "O1": {"Vzz_1e21_V_per_m2": 14.4, "asymmetry": 0.33, "isotope": "17O", "quadrupole_coupling_size_MHz": 8.93, "highest_NQR_line_MHz": 2.63}, "O2": {"Vzz_1e21_V_per_m2": 16.5, "asymmetry": 0.3, "isotope": "17O", "quadrupole_coupling_size_MHz": 10.2, "highest_NQR_line_MHz": 3.0}, "S": {"Vzz_1e21_V_per_m2": -19.3, "asymmetry": 0.19, "isotope": "33S", "quadrupole_coupling_size_MHz": 32.4, "highest_NQR_line_MHz": 16.3}, "Br": {"Vzz_1e21_V_per_m2": 72.9, "asymmetry": 0.08, "Vzz_axis": "towards a neighbouring C", "isotope": "79Br", "quadrupole_coupling_size_MHz": 544, "highest_NQR_line_MHz": 272}}}, "structure": {"cell": {"a": 7.523, "b": 9.625, "c": 10.95, "alpha": 75.27, "beta": 80.81, "gamma": 67.88}, "sites": [["C", "2i", 0.0096, 0.3289, 0.1778], ["C", "2i", 0.0255, 0.4336, 0.3655], ["C", "2i", 0.0559, 0.3065, 0.3012], ["C", "2i", 0.0467, 0.2036, 0.1229], ["C", "2i", 0.1379, 0.1547, 0.3621], ["C", "2i", 0.1301, 0.0523, 0.1842], ["C", "2i", 0.1765, 0.0283, 0.3086], ["C", "2i", 0.2605, 0.8973, 0.4064], ["C", "2i", 0.2689, 0.9515, 0.5096], ["C", "2i", 0.3027, 0.9683, 0.7255], ["C", "2i", 0.342, 0.8805, 0.6332], ["C", "2i", 0.3749, 0.9014, 0.8433], ["C", "2i", 0.434, 0.3129, 0.6822], ["C", "2i", 0.4414, 0.3252, -0.0036], ["C", "2i", 0.4763, 0.3417, 0.2167], ["C", "2i", 0.4546, 0.7245, 0.6643], ["C", "2i", 0.4856, 0.7454, 0.8748], ["H", "2i", 0.0177, 0.4551, 0.6994], ["H", "2i", 0.053, 0.5552, 0.8763], ["H", "2i", 0.0829, 0.5659, 0.555], ["H", "2i", 0.1582, 0.4181, 0.4042], ["H", "2i", 0.1533, 0.9579, 0.14], ["H", "2i", 0.2112, 0.0881, 0.7049], ["H", "2i", 0.3416, 0.971, 0.9136], ["H", "2i", 0.3565, 0.4471, -0.0128], ["H", "2i", 0.3484, 0.3048, 0.6145], ["H", "2i", 0.3513, 0.2683, 0.9762], ["H", "2i", 0.3871, 0.4624, 0.1961], ["H", "2i", 0.3719, 0.4251, 0.7075], ["H", "2i", 0.4386, 0.6872, 0.0761], ["H", "2i", 0.4465, 0.2207, 0.7659], ["H", "2i", 0.5096, 0.3462, 0.4053], ["O", "2i", 0.1943, 0.1088, 0.4827], ["O", "2i", 0.2121, 0.7039, 0.2946], ["S", "2i", 0.3286, 0.705, 0.3926], ["Br", "2i", 0.0227, 0.7555, 0.0463]], "relaxed_in": "r²SCAN+rVV10", "starting_structure": "a measured one from the Crystallography Open Database"}, "ground_state": {"method": "r²SCAN+rVV10", "program": "dft", "energy_above_hull_meV_per_atom": 201, "magnetic_order": "none"}, "notes_on_the_results": {"notes": ["By Löwdin's projections, Br's p orbital along the axis of Vzz holds 1.20 electrons, and the two across it 1.94 each on average. These counts move charge from anions to cations, so they compare only between sites with like neighbours, and to about 0.03 electron. In our tests such counts followed large changes of a gradient, but not always those of about 10%.", "Where the asymmetry is near 1, Vzz's sign and axis say little.", "The remaining notes are on the crystal's structure and ground state.", "Its volume ends 6% smaller than in the measured structure from which it began. The calculation leaves out thermal and zero-point expansion."]}, "run_times": {"this_property": ["r²SCAN+rVV10 single point with electric field gradients (72 atoms, 60 k-points): 19 s on 16 vCPUs (AMD EPYC).", "r²SCAN+rVV10 single point (72 atoms, 60 k-points): 60 s on 16 vCPUs (Intel Xeon).", "Together these used 21 vCPU-minutes."]}}